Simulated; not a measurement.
{"formula": "Y3ONS2", "space_group": "C2/m", "property": "point defect", "of": {"defect": "O on S's site", "site": ["S", "4i", 0.2152, 0, 0.1519]}, "method": {"name": "HSE06 supercell at one k-point, with the atoms held where r²SCAN left them after a search in PBEsol, and corrected for its size", "program": "VASP 6.6.1, with our DFT code for the band gap and the permittivities, and pydefect 0.10.1 for the correction", "known_error": "This sort of defect wasn't checked systematically, but donors' levels deeper than 0.1 eV were 0.3 eV from measured ones on average, and anion vacancies' 0.5 eV; it binds localised holes less deeply than our study in r²SCAN, by up to 2 eV in the widest gaps."}, "notes": ["An electron that might trap itself beside it wasn't sought. Only the nearest neighbours are listed, so longer bonds may be left out.", "The remaining notes are on the crystal's structure and ground state.", "The gap in r²SCAN is typically 20 to 30% too narrow, by our tests."], "caution": "Some of these results are doubtful; see the notes after them.", "values": {"host_band_gap_eV": 3.24, "stable_charges": [1, 0], "transition_levels": [{"charges": "+1/0", "above_valence_band_eV": 0.3, "below_conduction_band_eV": 2.93}]}, "structure": {"cell": {"a": 15.134, "b": 3.825, "c": 9.522, "beta": 99.54}, "sites": [["Y", "4i", 0.0524, 0, 0.2625], ["Y", "4i", 0.1967, 0, 0.672], ["Y", "4i", 0.3895, 0, 0.0555], ["O", "4i", 0.4599, 0, 0.8613], ["N", "4i", 0.0951, 0, 0.8055], ["S", "4i", 0.2152, 0, 0.1519], ["S", "4i", 0.3648, 0, 0.5302]], "relaxed_in": "r²SCAN", "starting_structure": "a calculated one, made by putting other elements into a structure from the Materials Project or the Crystallography Open Database and relaxing it with the learned potential PET-OMat"}, "ground_state": {"method": "r²SCAN", "program": "our DFT code", "energy_above_hull_meV_per_atom": 7, "magnetic_order": "none"}, "notes_on_the_results": {"notes": ["Charges from +2 to −2 were calculated, in a supercell of 56 atoms whose images lie 9.5 Å apart. There, at one mean-value k-point, away from Γ, VASP relaxed 17 defect structures with PBEsol, and then, with r²SCAN, the best at each charge that the defect held. A relaxation stops, often at its first step in the second functional, once it is predicted to gain under 4 meV more in the first or 8 meV in the second, and that gain is counted. One that runs out of steps may have up to 50 meV left. The size correction (after Kumagai and Oba) uses a static permittivity of 12.4 to 14.9 by axis. Of two sites it is on the one that is lowest at a charge of 0, by 0.53 eV in PBEsol. Its other charges were started only there, and on another site its levels may differ.", "VASP then ran HSE06 on two of the defect's structures and on the perfect cell, with the atoms held. Those are the states that were stable in r²SCAN or might become so, and the hybrid hasn't tested any other charge. The valence-band top is the perfect cell's highest level, moved by r²SCAN's step from its k-point to the true top, and the gap of 3.2 eV is HSE06's by our DFT code.", "As the Fermi level rises through the gap, the defect's charge goes from +1 to 0. (+1/0) lies 0.30 eV above the valence-band top and 2.93 eV below the conduction-band bottom. No negative state was found to be stable in the gap.", "Counting from the valence-band top, the study from r²SCAN's energies, in the same gap, has (+1/0) at 0.24 eV. That study's energy at a charge of +1 isn't plain r²SCAN's, whose self-interaction tends to spread a carrier. The trapped hole's energy is taken from its orbital, as calculated in the same structure without that carrier.", "At a charge of 0, it has 3 Y at 2.20 to 2.52 Å and 2 O at 3.30 Å, where S had 6 Y at 2.74 to 3.01 Å and 2 O at 3.25 Å (of which 3 Y are now 3.18 to 3.54 Å away), and lies 0.6 Å off the site. At a charge of +1, with one unpaired electron and 72% of the atoms' spin on one N, it has 3 Y at 2.25 to 2.28 Å and 2 O at 3.23 Å, where S had 6 Y at 2.74 to 3.01 Å and 2 O at 3.25 Å (of which 3 Y are now 3.31 to 3.51 Å away), and lies 0.7 Å off the site.", "HSE06 often makes so wide a gap too narrow, by a few tenths of an eV or, in the widest, by over 2 eV, so levels may lie further from one edge or both than is given, and one just inside the true gap may be missed."]}, "run_times": {"this_property": ["Our DFT code, r²SCAN single point (14 atoms, 36 k-points): 8 s on 4 vCPUs (AMD EPYC).", "Our DFT code, HSE06 single point with band energies (14 atoms, 36 k-points, bands at 3 k-points): 80 s on 16 vCPUs (AMD EPYC).", "Our DFT code, r²SCAN single point with band energies (14 atoms, 81 k-points, bands at 4 k-points): 13 s on 4 vCPUs (AMD EPYC).", "Our DFT code, r²SCAN DFPT Γ-point phonons, permittivity and Born charges with their ground state (14 atoms, 60 k-points, further k-points of its own for the field's response): 60 s on 16 vCPUs (AMD EPYC).", "pydefect, finite-size charge corrections, 21 runs: 2 to 5 s each on 4 vCPUs, summing to 61 s.", "Its runs, timed or not, include those on the perfect crystal, and the semilocal search for the defect's structures."]}}